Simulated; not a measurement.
{"fragment": "RhCl", "formula": "RhCl", "covered_by": "O*, 8 in the cell, or 7.9 a nm²", "face": "Rh(111)", "about": "Part of a network of reactions for the thermal atomic layer deposition of Rh on itself. The slab was cut from the crystal at rev-vdW-DF2's lattice (a = 3.811 Å), and is 6.6 Å thick, with its lowest 50% of atoms held. In rev-vdW-DF2's tests of this slab with Cl, CO and an adatom, a finer k-mesh than the energies' moved an energy of adsorption by up to 0.01 eV (0.6%), a wider cell (where the site was the same) by 0.04 eV (2.1%), and more held layers by 0.06 eV (3.0%), where the percentages are of those energies' mean size. The clean slab has no moment in rev-vdW-DF2, but r²SCAN+rVV10 has a magnetic state that is 3 meV an atom lower, which isn't used.", "method": "Plane-wave PAW DFT in our DFT code. rev-vdW-DF2 made the structures and vibrations, from starts that learned potentials proposed, and r²SCAN+rVV10, optB88-vdW and RPBE are single points on those structures. optB88-vdW is close kin to rev-vdW-DF2, so their agreement shows little. RPBE has no dispersion, so it binds large fragments too weakly, to the slab and to each other. A star marks what is adsorbed. Energies are electronic, with no zero-point energy unless they say so. PET-MAD ran with D3 dispersion. The slab is Rh64, with its lowest 32 atoms held, in a cell of 1.01 nm² by 22.5 Å, with a dipole correction. Its k-mesh is 2×2 shifted for structures and 3×3 shifted for energies, which are extrapolated from a Gaussian smearing of 0.2 eV. Each energy had a search for lower electronic states. rev-vdW-DF2's also tested for a magnet, and the other methods have spin only where it found one. In a bond or a structure the slab's atoms are marked (s) and the layer's (l), and z is from the slab's highest atom under the layer alone. Atoms count as bonded within 1.22 times the sum of their covalent radii plus 0.1 Å, and hollows of different stacking aren't told apart. Wavenumbers are with the slab held still, so by the reduced mass the stretch of a bond to one of its atoms is too low, by up to about half where that atom is much the lighter. The layer is held still too, so the stretch of a heavy atom's bond to one of its light atoms can be several times too low. The layer's copies are spectators, and whatever the equation names is added to them. Every structure has that same count, which stay whole on the slab but are arranged anew, and its energy is taken against the layer alone, as its own search arranged it, which needn't be the lowest way. What is added can squeeze the spectators into the rest of a small cell, which can cost more than on a wide face at this coverage. Only a metal atom that is added, bare or in a complex, may bond to spectators, and not if one of its ligands is their like. Any other bond to one counts as another species, and so as another step. Whether such a layer would form, or last at a process's temperature, isn't tested here.", "the_layer_alone_in_rev-vdW-DF2": {"copies_by_their_bonds": {"O to 3 Rh": 8}}, "known_errors": ["Against 9 binding energies of H, O and small molecules on Ru, Rh and Ir, derived from measurements, the mean absolute error was 0.33 eV (29% of the mean size) in rev-vdW-DF2, 0.49 (43%) in r²SCAN+rVV10, 0.33 (29%) in optB88-vdW and 0.29 (25%) in RPBE. In rev-vdW-DF2, all of them were too strong. RPBE's error is mostly that of NH₃ and two alkanes, which it binds too weakly or not at all. In rev-vdW-DF2, 7 differences between them of over 0.2 eV (0.61 on average) were 25% off, and 100% had the right sign. So rev-vdW-DF2 missed our pass mark (0.2 eV and 25%, with differences under 50% off and 85% right in sign). Trends between faces are barely tested. No measured case had a halogen, a precursor or a large ligand, or was on Mo or a compound.", "In all 26 whole reactions that were checked against tabulated enthalpies (of metal halides, carbonyls and RuO₄), all four methods put the way from the gaseous precursor to the film too far uphill, by a mean 1.6 to 1.9 eV a molecule (47% to 57% of the mean size). Their spread doesn't show this error, and how it's shared among the steps is unknown.", "That check is of clean faces. Among spectators only two values were checked, water's binding among O on Ru and CO's barrier to burning among O on Rh (with 0.44 of a layer, against the measured 0.5), and the mean absolute error was 0.18 eV (20% of the mean size) in rev-vdW-DF2, 0.33 (37%) in r²SCAN+rVV10, 0.18 (21%) in optB88-vdW and 0.27 (30%) in RPBE. These are too few for a pass.", "A lower arrangement may exist. A fragment that is no step's reactant has seldom had such a start.", "Of 161 random states and tops on covered faces, a search twice as long from another seed found one lower by over 0.1 eV for 29 (18%), by 1.12 eV at most, and only a higher one for 25. It found one for 1 of the 2 that had none.", "In 14 random cases with no spin in the narrower cells, VASP's r²SCAN+rVV10 gave the saddles' heights over their two ends within 0.008 eV of this program's on average (1.0% of their mean size), and 0.04 eV at worst."], "search": "The learned potential PET-MAD relaxed 56 starts, and then 32 changes to the lowest. Another learned potential relaxed the lowest again. DFT relaxed 4 of the proposed structures.", "reaction": "Rh(solid) + HCl(g) → RhCl* + 0.5 H2(g)", "its_energy_eV": {"covered": {"rev-vdW-DF2": 0.98, "r²SCAN+rVV10": 0.87, "optB88-vdW": 0.87, "RPBE": 1.36, "range": "0.49 eV, 48% of their mean size (0.11 eV without RPBE)", "signs": "agree"}, "clean": {"rev-vdW-DF2": 0.24, "r²SCAN+rVV10": 0.11, "optB88-vdW": 0.12, "RPBE": 0.54}}, "rise_from_the_clean_face_eV": {"rev-vdW-DF2": 0.74, "r²SCAN+rVV10": 0.76, "optB88-vdW": 0.74, "RPBE": 0.82, "range": "0.08 eV, 10% of their mean size (0.02 eV without RPBE)", "signs": "agree"}, "in_rev-vdW-DF2": {"bonded": "Rh to 3 Rh; Cl to 1 Rh; Rh to a spectator's O", "bonded_on_the_clean_face": "Rh to 3 Rh; Cl to 1 Rh", "bonds_to_the_slab_Å": {"Rh1–Rh(s)": [2.42, 2.71, 2.76], "Cl2–Rh(s)": [2.43]}, "own_bonds_Å": {"Rh1–Cl2": 2.33}, "bader_charge_e": 0.13, "bader_charges_e": {"Rh1": 0.5, "Cl2": -0.37}, "work_function_eV": {"the_layer_alone": 6.42, "with_it": 6.0}, "wavenumbers_cm-1": "84 118 156 194 200 276", "to_the_nearest_spectators_Å": ["Rh1–O(l) 1.94", "Cl2–O(l) 3.08", "Cl2–O(l) 3.67"], "structure_Å": "Rh1 0.00 0.00 1.94; Cl2 -2.15 -0.82 2.32; Rh(s) -0.03 -1.11 -0.21; Rh(s) -1.34 1.25 -0.05; Rh(s) 1.40 1.31 -0.05; Rh(s) -2.67 -1.10 -0.03; O(l) 1.88 0.28 1.57; O(l) -2.64 2.02 1.23; O(l) -2.68 -4.27 1.19"}, "run_times": ["a search for a fragment's layers with the learned potential PET-MAD (84 atoms): 712 s on 16 vCPUs (AMD EPYC).", "anneals by molecular dynamics, and relaxations with a learned potential, and not DFT (72 atoms): 113 s on one shared H100.", "relaxations with a learned potential, and not DFT, 2 runs (72 to 74 atoms): 1 to 2 s each on one shared H100.", "rev-vdW-DF2 relaxation of a slab in our DFT code, 9 runs (72 to 74 atoms): 29 to 273 s each on 16 vCPUs (AMD EPYC, Intel Xeon).", "rev-vdW-DF2 single point on a slab in our DFT code, with a search for lower electronic states, 3 runs (72 to 74 atoms): 22 to 359 s each on 16 vCPUs (AMD EPYC, Intel Xeon).", "a search for a fragment's poses with the learned potential PET-MAD (66 atoms): 78 s on 16 vCPUs (AMD EPYC).", "a search for a fragment's poses among spectators with the learned potential PET-MAD (74 atoms): 146 s on 16 vCPUs (AMD EPYC).", "r²SCAN+rVV10 single point on a slab in our DFT code, with a search for lower electronic states, 2 runs (72 to 74 atoms): 107 to 342 s each on 16 vCPUs (AMD EPYC).", "optB88-vdW single point on a slab in our DFT code, with a search for lower electronic states, 2 runs (72 to 74 atoms): 33 to 154 s each on 16 vCPUs (AMD EPYC, Intel Xeon).", "RPBE single point on a slab in our DFT code, with a search for lower electronic states, 2 runs (72 to 74 atoms): 30 to 47 s each on 16 vCPUs (AMD EPYC, Intel Xeon).", "rev-vdW-DF2 force constants of an adsorbate by finite differences in our DFT code (74 atoms): 311 s on 16 vCPUs (Intel Xeon)."]}